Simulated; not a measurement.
{"material": "amorphous Al₀.₅Si₀.₅O₀.₃₉N₀.₉₁ on GaN", "family": "amorphous insulators on GaN and silicon carbide", "design": {"channel": "GaN", "host": "Si", "guest": "Al", "share": 0.5, "nitrogen": 0.7}, "what": "one periodic stack of amorphous Al₀.₅Si₀.₅O₀.₃₉N₀.₉₁ and GaN(0001), with two interfaces", "formula": "Al31Ga120H18N181O26Si31", "method": "Quenched from the melt with the learned potential PET-MAD, and partly relaxed in r²SCAN with the channel's inner planes held. The barriers use this stack's line-up, HSE06 edges for the channel, and dielectric-dependent PBE0 edges for the vibrating glass. The channel is two mirrored halves, whose backs are capped with hydrogen and face each other across a gap.", "check_against_measurements": {"summary": "Barriers for holes were compared with 18 photoemission values from three groups, mostly of simple oxides on GaN. A change of insulator within one group's values was 0.63 eV off, against 1.03 eV for predicting no change, but among the metal oxides alone it was hardly better than predicting no change. Barriers for electrons failed the same check (1.6 eV off, no better than no change), and oxynitrides, the interface's own dipole and the other properties are unchecked.", "properties": {"barrier for holes": {"bar": "missed, with an error in a change of 0.63 eV, where 0.5 was allowed and predicting no change gives 1.03", "least_change_taken_as_resolved": "0.65 eV"}}, "failed": {"barrier for electrons": "an error in a change of 1.63 eV, against a bar of 0.50 and 1.60 for predicting no change"}}, "known_limit": "Against 12 measured cases on GaN and SiC, ten of this method's conduction edges were within about 0.8 eV, as often high as low. MgO's was about 3 eV too low, and that of an oxide of Al and Ti 1.5 eV too high. So a change in the barrier for electrons between insulators was no better than predicting none.", "caveats": ["By our own rule, a cell is partly crystallised if its cations' strongest Bragg peak is over half a perfect crystal's. Glassy ones have 0.15 to 0.4 of it, and some lie between.", "The hybrid's gaps of these glasses can miss those of real films by about 2 eV either way. Silica's is 9.9 eV against a measured 8.9 (Afanas'ev and Stesmans, 2000), and MgO's barriers on GaN are 2.3 eV for holes and 0.1 for electrons, against a measured 1.2 and 2.8 (Supardan and colleagues, 2019)."], "against_photoemission": "This very pair wasn't compared. In the check's Si₃N₄ on GaN, the barrier for holes is 0.53 eV above one group's measured value. Nitrogen moves the valence edge, and this design may miss by another amount.", "quench_ps": 13.8, "partly_crystallised": false, "strongest_bragg_peak_of_the_cations": 0.172, "barriers_ev": {"electrons": 2.977, "holes": -1.22}, "r2scan_gap_at_one_k_point_ev": 0.107, "largest_force_left_ev_angstrom": 0.053, "structure_from_learned_potential": {"lattice_angstrom": [[9.567, 5.524, 0.0], [-9.567, 5.524, 0.0], [0.0, 0.0, 47.48]], "sites_fractional": [["Ga", 0.0043, 0.506, 0.5911], ["Ga", 0.1725, 0.8519, 0.5951], ["Ga", 0.9937, 0.0005, 0.5902], ["Ga", 0.1648, 0.335, 0.5829], ["Ga", 0.3294, 0.6717, 0.5842], ["Ga", 0.3331, 0.1763, 0.5906], ["Ga", 0.4992, 0.5055, 0.592], ["Ga", 0.666, 0.8347, 0.5916], ["Ga", 0.5057, 0.009, 0.5908], ["Ga", 0.6672, 0.3369, 0.5888], ["Ga", 0.8324, 0.6693, 0.5943], ["Ga", 0.831, 0.1704, 0.5877], ["N", 0.1671, 0.6807, 0.5781], ["N", 0.3381, 0.0101, 0.5779], ["N", 0.1623, 0.167, 0.5757], ["N", 0.3316, 0.5048, 0.5769], ["N", 0.4999, 0.8365, 0.578], ["N", 0.5001, 0.3385, 0.577], ["N", 0.6665, 0.6696, 0.5777], ["N", 0.8291, 0.0003, 0.5764], ["N", 0.6658, 0.1719, 0.5751], ["N", 0.8372, 0.5054, 0.5785], ["N", 0.0003, 0.8349, 0.5789], ["N", 0.0018, 0.3405, 0.5757], ["Ga", 0.1649, 0.6693, 0.5359], ["Ga", 0.3336, 0.0007, 0.5367], ["Ga", 0.166, 0.1644, 0.5347], ["Ga", 0.3354, 0.501, 0.5345], ["Ga", 0.5026, 0.8359, 0.5356], ["Ga", 0.4998, 0.3334, 0.536], ["Ga", 0.6677, 0.6673, 0.5368], ["Ga", 0.833, 0.9993, 0.5357], ["Ga", 0.6658, 0.1672, 0.535], ["Ga", 0.8337, 0.5016, 0.5366], ["Ga", 1.0, 0.8325, 0.5372], ["Ga", 0.9986, 0.3342, 0.5346], ["N", 0.0, 0.5, 0.5228], ["N", 0.1667, 0.8333, 0.5228], ["N", 0.0, 0.0, 0.5228], ["N", 0.1667, 0.3333, 0.5228], ["N", 0.3333, 0.6667, 0.5228], ["N", 0.3333, 0.1667, 0.5228], ["N", 0.5, 0.5, 0.5228], ["N", 0.6667, 0.8333, 0.5228], ["N", 0.5, 0.0, 0.5228], ["N", 0.6667, 0.3333, 0.5228], ["N", 0.8333, 0.6667, 0.5228], ["N", 0.8333, 0.1667, 0.5228], ["Ga", 0.0, 0.5, 0.4815], ["Ga", 0.1667, 0.8333, 0.4815], ["Ga", 0.0, 0.0, 0.4815], ["Ga", 0.1667, 0.3333, 0.4815], ["Ga", 0.3333, 0.6667, 0.4815], ["Ga", 0.3333, 0.1667, 0.4815], ["Ga", 0.5, 0.5, 0.4815], ["Ga", 0.6667, 0.8333, 0.4815], ["Ga", 0.5, 0.0, 0.4815], ["Ga", 0.6667, 0.3333, 0.4815], ["Ga", 0.8333, 0.6667, 0.4815], ["Ga", 0.8333, 0.1667, 0.4815], ["N", 0.1667, 0.6667, 0.468], ["N", 0.3333, 1.0, 0.468], ["N", 0.1667, 0.1667, 0.468], ["N", 0.3333, 0.5, 0.468], ["N", 0.5, 0.8333, 0.468], ["N", 0.5, 0.3333, 0.468], ["N", 0.6667, 0.6667, 0.468], ["N", 0.8333, 1.0, 0.468], ["N", 0.6667, 0.1667, 0.468], ["N", 0.8333, 0.5, 0.468], ["N", 0.0, 0.8333, 0.468], ["N", 1.0, 0.3333, 0.468], ["Ga", 0.1667, 0.6667, 0.4268], ["Ga", 0.3333, 1.0, 0.4268], ["Ga", 0.1667, 0.1667, 0.4268], ["Ga", 0.3333, 0.5, 0.4268], ["Ga", 0.5, 0.8333, 0.4268], ["Ga", 0.5, 0.3333, 0.4268], ["Ga", 0.6667, 0.6667, 0.4268], ["Ga", 0.8333, 1.0, 0.4268], ["Ga", 0.6667, 0.1667, 0.4268], ["Ga", 0.8333, 0.5, 0.4268], ["Ga", 0.0, 0.8333, 0.4268], ["Ga", 1.0, 0.3333, 0.4268], ["N", 0.0, 0.5, 0.4134], ["N", 0.1667, 0.8333, 0.4134], ["N", 0.0, 0.0, 0.4134], ["N", 0.1667, 0.3333, 0.4134], ["N", 0.3333, 0.6667, 0.4134], ["N", 0.3333, 0.1667, 0.4134], ["N", 0.5, 0.5, 0.4134], ["N", 0.6667, 0.8333, 0.4134], ["N", 0.5, 0.0, 0.4134], ["N", 0.6667, 0.3333, 0.4134], ["N", 0.8333, 0.6667, 0.4134], ["N", 0.8333, 0.1667, 0.4134], ["Ga", 0.0, 0.5, 0.3721], ["Ga", 0.1667, 0.8333, 0.3721], ["Ga", 0.0, 0.0, 0.3721], ["Ga", 0.1667, 0.3333, 0.3721], ["Ga", 0.3333, 0.6667, 0.3721], ["Ga", 0.3333, 0.1667, 0.3721], ["Ga", 0.5, 0.5, 0.3721], ["Ga", 0.6667, 0.8333, 0.3721], ["Ga", 0.5, 0.0, 0.3721], ["Ga", 0.6667, 0.3333, 0.3721], ["Ga", 0.8333, 0.6667, 0.3721], ["Ga", 0.8333, 0.1667, 0.3721], ["N", 0.1667, 0.6667, 0.3587], ["N", 0.3333, 1.0, 0.3587], ["N", 0.1667, 0.1667, 0.3587], ["N", 0.3333, 0.5, 0.3587], ["N", 0.5, 0.8333, 0.3587], ["N", 0.5, 0.3333, 0.3587], ["N", 0.6667, 0.6667, 0.3587], ["N", 0.8333, 1.0, 0.3587], ["N", 0.6667, 0.1667, 0.3587], ["N", 0.8333, 0.5, 0.3587], ["N", 0.0, 0.8333, 0.3587], ["N", 1.0, 0.3333, 0.3587], ["H", 0.3333, 1.0, 0.3372], ["H", 0.1667, 0.1667, 0.3372], ["H", 0.3333, 0.5, 0.3372], ["H", 0.5, 0.8333, 0.3372], ["H", 0.6667, 0.6667, 0.3372], ["H", 0.6667, 0.1667, 0.3372], ["H", 0.8333, 0.5, 0.3372], ["H", 0.0, 0.8333, 0.3372], ["H", 1.0, 0.3333, 0.3372], ["Ga", 0.0186, 0.4976, 0.0041], ["Ga", 0.1762, 0.8436, 0.9977], ["Ga", 0.0077, 0.0136, 0.0023], ["Ga", 0.1784, 0.339, 0.0008], ["Ga", 0.3409, 0.6654, 0.9989], ["Ga", 0.3365, 0.1709, 0.9926], ["Ga", 0.5109, 0.5056, 0.0001], ["Ga", 0.6748, 0.8383, 0.0021], ["Ga", 0.4988, 0.9888, 0.9968], ["Ga", 0.6629, 0.3311, 0.9996], ["Ga", 0.8438, 0.6911, 0.0028], ["Ga", 0.8372, 0.1681, 0.0033], ["N", 0.1771, 0.6745, 0.0127], ["N", 0.3437, 0.0105, 0.0112], ["N", 0.1799, 0.1739, 0.0129], ["N", 0.342, 0.5034, 0.0145], ["N", 0.5046, 0.8307, 0.0137], ["N", 0.5, 0.3317, 0.0121], ["N", 0.6724, 0.6715, 0.0151], ["N", 0.8391, 0.0053, 0.016], ["N", 0.6658, 0.1649, 0.0118], ["N", 0.8441, 0.5077, 0.0109], ["N", 0.0134, 0.8486, 0.0147], ["N", 0.0079, 0.3295, 0.0155], ["Ga", 0.1701, 0.6703, 0.0546], ["Ga", 0.3354, 0.0032, 0.0529], ["Ga", 0.1701, 0.168, 0.0544], ["Ga", 0.3346, 0.501, 0.055], ["Ga", 0.5001, 0.8332, 0.0547], ["Ga", 0.4979, 0.3316, 0.0538], ["Ga", 0.6662, 0.6668, 0.0557], ["Ga", 0.8341, 0.0, 0.0562], ["Ga", 0.6648, 0.1652, 0.0542], ["Ga", 0.834, 0.5009, 0.0549], ["Ga", 0.0032, 0.8361, 0.0554], ["Ga", 0.0014, 0.332, 0.0563], ["N", 0.0, 0.5, 0.0682], ["N", 0.1667, 0.8333, 0.0682], ["N", 0.0, 0.0, 0.0682], ["N", 0.1667, 0.3333, 0.0682], ["N", 0.3333, 0.6667, 0.0682], ["N", 0.3333, 0.1667, 0.0682], ["N", 0.5, 0.5, 0.0682], ["N", 0.6667, 0.8333, 0.0682], ["N", 0.5, 0.0, 0.0682], ["N", 0.6667, 0.3333, 0.0682], ["N", 0.8333, 0.6667, 0.0682], ["N", 0.8333, 0.1667, 0.0682], ["Ga", 0.0, 0.5, 0.1094], ["Ga", 0.1667, 0.8333, 0.1094], ["Ga", 0.0, 0.0, 0.1094], ["Ga", 0.1667, 0.3333, 0.1094], ["Ga", 0.3333, 0.6667, 0.1094], ["Ga", 0.3333, 0.1667, 0.1094], ["Ga", 0.5, 0.5, 0.1094], ["Ga", 0.6667, 0.8333, 0.1094], ["Ga", 0.5, 0.0, 0.1094], ["Ga", 0.6667, 0.3333, 0.1094], ["Ga", 0.8333, 0.6667, 0.1094], ["Ga", 0.8333, 0.1667, 0.1094], ["N", 0.1667, 0.6667, 0.1229], ["N", 0.3333, 1.0, 0.1229], ["N", 0.1667, 0.1667, 0.1229], ["N", 0.3333, 0.5, 0.1229], ["N", 0.5, 0.8333, 0.1229], ["N", 0.5, 0.3333, 0.1229], ["N", 0.6667, 0.6667, 0.1229], ["N", 0.8333, 1.0, 0.1229], ["N", 0.6667, 0.1667, 0.1229], ["N", 0.8333, 0.5, 0.1229], ["N", 0.0, 0.8333, 0.1229], ["N", 1.0, 0.3333, 0.1229], ["Ga", 0.1667, 0.6667, 0.1641], ["Ga", 0.3333, 1.0, 0.1641], ["Ga", 0.1667, 0.1667, 0.1641], ["Ga", 0.3333, 0.5, 0.1641], ["Ga", 0.5, 0.8333, 0.1641], ["Ga", 0.5, 0.3333, 0.1641], ["Ga", 0.6667, 0.6667, 0.1641], ["Ga", 0.8333, 1.0, 0.1641], ["Ga", 0.6667, 0.1667, 0.1641], ["Ga", 0.8333, 0.5, 0.1641], ["Ga", 0.0, 0.8333, 0.1641], ["Ga", 1.0, 0.3333, 0.1641], ["N", 0.0, 0.5, 0.1776], ["N", 0.1667, 0.8333, 0.1776], ["N", 0.0, 0.0, 0.1776], ["N", 0.1667, 0.3333, 0.1776], ["N", 0.3333, 0.6667, 0.1776], ["N", 0.3333, 0.1667, 0.1776], ["N", 0.5, 0.5, 0.1776], ["N", 0.6667, 0.8333, 0.1776], ["N", 0.5, 0.0, 0.1776], ["N", 0.6667, 0.3333, 0.1776], ["N", 0.8333, 0.6667, 0.1776], ["N", 0.8333, 0.1667, 0.1776], ["Ga", 0.0, 0.5, 0.2188], ["Ga", 0.1667, 0.8333, 0.2188], ["Ga", 0.0, 0.0, 0.2188], ["Ga", 0.1667, 0.3333, 0.2188], ["Ga", 0.3333, 0.6667, 0.2188], ["Ga", 0.3333, 0.1667, 0.2188], ["Ga", 0.5, 0.5, 0.2188], ["Ga", 0.6667, 0.8333, 0.2188], ["Ga", 0.5, 0.0, 0.2188], ["Ga", 0.6667, 0.3333, 0.2188], ["Ga", 0.8333, 0.6667, 0.2188], ["Ga", 0.8333, 0.1667, 0.2188], ["N", 0.1667, 0.6667, 0.2323], ["N", 0.3333, 1.0, 0.2323], ["N", 0.1667, 0.1667, 0.2323], ["N", 0.3333, 0.5, 0.2323], ["N", 0.5, 0.8333, 0.2323], ["N", 0.5, 0.3333, 0.2323], ["N", 0.6667, 0.6667, 0.2323], ["N", 0.8333, 1.0, 0.2323], ["N", 0.6667, 0.1667, 0.2323], ["N", 0.8333, 0.5, 0.2323], ["N", 0.0, 0.8333, 0.2323], ["N", 1.0, 0.3333, 0.2323], ["H", 0.3333, 1.0, 0.2538], ["H", 0.1667, 0.1667, 0.2538], ["H", 0.3333, 0.5, 0.2538], ["H", 0.5, 0.8333, 0.2538], ["H", 0.6667, 0.6667, 0.2538], ["H", 0.6667, 0.1667, 0.2538], ["H", 0.8333, 0.5, 0.2538], ["H", 0.0, 0.8333, 0.2538], ["H", 1.0, 0.3333, 0.2538], ["Si", 0.7534, 0.0967, 0.8935], ["O", 0.9777, 0.8876, 0.9143], ["O", 0.5321, 0.9808, 0.7972], ["Al", 0.2279, 0.0925, 0.8587], ["Al", 0.7432, 0.3702, 0.8274], ["N", 0.1406, 0.3141, 0.6547], ["Al", 0.0542, 0.9069, 0.702], ["Al", 0.0594, 0.5677, 0.822], ["N", 0.5109, 0.7696, 0.8301], ["Al", 0.9518, 0.0731, 0.7399], ["O", 0.5163, 0.4125, 0.7355], ["Si", 0.3654, 0.483, 0.9476], ["N", 0.952, 0.3961, 0.752], ["N", 0.1579, 0.8141, 0.7058], ["Al", 0.0995, 0.8364, 0.7905], ["Si", 0.6896, 0.1902, 0.6408], ["N", 0.9137, 0.5151, 0.6731], ["O", 0.6944, 0.7902, 0.8711], ["Al", 0.1245, 0.1512, 0.7968], ["N", 0.0021, 0.035, 0.9614], ["N", 0.9886, 0.0069, 0.631], ["N", 0.3087, 0.7912, 0.9177], ["N", 0.6025, 0.9824, 0.8747], ["Al", 0.9724, 0.0489, 0.8924], ["N", 0.0211, 0.9497, 0.8009], ["Si", 0.7893, 0.2601, 0.743], ["N", 0.1795, 0.8839, 0.9589], ["N", 0.043, 0.2253, 0.8232], ["Al", 0.811, 0.2954, 0.9453], ["Al", 0.956, 0.3566, 0.8859], ["Si", 0.3551, 0.3952, 0.8818], ["O", 0.3555, 0.4579, 0.9141], ["O", 0.0766, 0.5268, 0.6268], ["N", 0.265, 0.4449, 0.8607], ["Al", 0.6453, 0.4672, 0.8825], ["Al", 0.0129, 0.8666, 0.9494], ["O", 0.2618, 0.1746, 0.8257], ["Si", 0.3809, 0.9845, 0.6509], ["Si", 0.8365, 0.013, 0.9498], ["N", 0.3801, 0.8428, 0.6662], ["N", 0.6644, 0.4937, 0.6823], ["Si", 0.5129, 0.8294, 0.7977], ["Si", 0.109, 0.2178, 0.686], ["Si", 0.1375, 0.3875, 0.8367], ["Al", 0.921, 0.7344, 0.8951], ["Al", 0.314, 0.3239, 0.7399], ["N", 0.1877, 0.3519, 0.9597], ["N", 0.8815, 0.6852, 0.9633], ["N", 0.4655, 0.7159, 0.7721], ["N", 0.2868, 0.4754, 0.7507], ["N", 0.3116, 0.2221, 0.887], ["N", 0.8748, 0.8096, 0.6843], ["Si", 0.2484, 0.0629, 0.7499], ["Si", 0.2661, 0.7529, 0.6929], ["O", 0.0273, 0.1879, 0.7692], ["N", 0.8266, 0.1496, 0.7263], ["N", 0.8001, 0.9867, 0.9144], ["Al", 0.851, 0.6411, 0.6716], ["Si", 0.6464, 0.8797, 0.852], ["Si", 0.9444, 0.9572, 0.8306], ["Al", 0.7485, 0.375, 0.6871], ["Si", 0.1583, 0.044, 0.643], ["Al", 0.6866, 0.7743, 0.9075], ["O", 0.9322, 0.1265, 0.6787], ["O", 0.5096, 0.4792, 0.8684], ["Al", 0.0895, 0.3476, 0.748], ["N", 0.4267, 0.1343, 0.6665], ["Al", 0.5614, 0.8882, 0.6551], ["O", 0.2949, 0.9697, 0.8609], ["N", 0.7146, 0.3867, 0.9599], ["N", 0.379, 0.3514, 0.6873], ["Si", 0.1497, 0.1885, 0.9454], ["Si", 0.348, 0.1776, 0.69], ["Al", 0.6325, 0.4832, 0.6431], ["Si", 0.3254, 0.9283, 0.9398], ["N", 0.6455, 0.2014, 0.7638], ["N", 0.3233, 0.6154, 0.9578], ["N", 0.8321, 0.1925, 0.626], ["N", 0.9797, 0.4658, 0.9632], ["N", 0.1241, 0.2487, 0.7202], ["N", 0.539, 0.0284, 0.6306], ["Si", 0.5291, 0.4881, 0.7037], ["N", 0.7949, 0.9727, 0.8299], ["Al", 0.9671, 0.1705, 0.6422], ["Al", 0.8239, 0.8393, 0.6473], ["N", 0.7617, 0.2078, 0.821], ["Si", 0.4054, 0.6487, 0.738], ["Si", 0.1827, 0.8012, 0.8544], ["N", 0.8984, 0.1694, 0.8711], ["Al", 0.3447, 0.6283, 0.8453], ["O", 0.0191, 0.4355, 0.8502], ["N", 0.0956, 0.4995, 0.9078], ["O", 0.1872, 0.5909, 0.6792], ["Si", 0.3919, 0.2015, 0.9164], ["Si", 0.7743, 0.0997, 0.6931], ["Al", 0.1335, 0.4836, 0.9443], ["N", 0.4539, 0.9163, 0.9597], ["O", 0.669, 0.8413, 0.6315], ["N", 0.05, 0.6863, 0.762], ["N", 0.0273, 0.9816, 0.8616], ["N", 0.3075, 0.1928, 0.9497], ["N", 0.3723, 0.1512, 0.7243], ["N", 0.2521, 0.9268, 0.7643], ["O", 0.7194, 0.3412, 0.7227], ["N", 0.7953, 0.253, 0.9091], ["O", 0.5511, 0.3491, 0.9138], ["Al", 0.4189, 0.94, 0.8852], ["Si", 0.8712, 0.5317, 0.9685], ["O", 0.7222, 0.8701, 0.9647], ["N", 0.8894, 0.4945, 0.8036], ["Si", 0.9516, 0.5218, 0.7714], ["N", 0.2872, 0.7317, 0.866], ["O", 0.8187, 0.9031, 0.7354], ["O", 0.8291, 0.1542, 0.9625], ["N", 0.0666, 0.7206, 0.8824], ["Al", 0.4111, 0.2854, 0.8052], ["N", 0.5315, 0.6435, 0.7133], ["Si", 0.87, 0.1547, 0.8341], ["Si", 0.62, 0.1554, 0.7987], ["O", 0.7536, 0.4403, 0.8608], ["O", 0.6684, 0.3295, 0.6295], ["N", 0.6765, 0.9288, 0.6848], ["O", 0.4245, 0.4475, 0.8027], ["N", 0.4795, 0.4821, 0.6302], ["N", 0.2824, 0.2032, 0.7712], ["O", 0.532, 0.7477, 0.9218], ["N", 0.3148, 0.7324, 0.7266], ["Al", 0.5511, 0.2662, 0.741], ["N", 0.213, 0.5322, 0.8135], ["O", 0.0874, 0.9988, 0.7349], ["O", 0.2732, 0.1961, 0.6274], ["N", 0.5615, 0.2626, 0.8113], ["N", 0.1242, 0.7566, 0.8222], ["N", 0.517, 0.5111, 0.9608], ["Al", 0.7138, 0.8144, 0.7077], ["Al", 0.6416, 0.4897, 0.9388], ["Si", 0.1777, 0.6651, 0.8958], ["Si", 0.0535, 0.5241, 0.6597], ["Si", 0.1961, 0.7873, 0.7411], ["O", 0.0843, 0.1851, 0.9151], ["N", 0.723, 0.2043, 0.6756], ["N", 0.4035, 0.0549, 0.9147], ["N", 0.738, 0.623, 0.9081], ["Al", 0.3493, 0.5341, 0.7882], ["N", 0.2136, 0.9276, 0.6334], ["Al", 0.3264, 0.3612, 0.6494], ["N", 0.799, 0.6602, 0.6337], ["N", 0.1607, 0.0835, 0.6793], ["Si", 0.4245, 0.772, 0.9397]]}, "structure_after_r2scan": {"lattice_angstrom": [[9.567, 5.524, 0.0], [-9.567, 5.524, 0.0], [0.0, 0.0, 47.48]], "sites_fractional": [["Ga", 0.0007, 0.5004, 0.5913], ["Ga", 0.1679, 0.8448, 0.5952], ["Ga", 0.9895, 0.9937, 0.5909], ["Ga", 0.1616, 0.3305, 0.585], ["Ga", 0.3268, 0.6668, 0.5854], ["Ga", 0.3293, 0.1704, 0.5912], ["Ga", 0.4965, 0.5, 0.5928], ["Ga", 0.6626, 0.8293, 0.5918], ["Ga", 0.5014, 0.0026, 0.5912], ["Ga", 0.6636, 0.33, 0.5897], ["Ga", 0.8274, 0.6623, 0.5954], ["Ga", 0.8274, 0.1649, 0.588], ["N", 0.1641, 0.675, 0.5782], ["N", 0.3345, 0.0049, 0.5781], ["N", 0.159, 0.1626, 0.5762], ["N", 0.3288, 0.5, 0.5773], ["N", 0.4969, 0.8318, 0.5778], ["N", 0.4971, 0.3327, 0.5773], ["N", 0.6632, 0.6642, 0.5779], ["N", 0.8264, 0.9953, 0.5765], ["N", 0.6621, 0.1661, 0.5753], ["N", 0.8333, 0.4994, 0.5789], ["N", 0.996, 0.8288, 0.579], ["N", 0.9989, 0.3355, 0.576], ["Ga", 0.1649, 0.6689, 0.5363], ["Ga", 0.3333, 0.0005, 0.537], ["Ga", 0.1656, 0.1644, 0.5353], ["Ga", 0.3347, 0.5001, 0.5352], ["Ga", 0.5019, 0.835, 0.5359], ["Ga", 0.4995, 0.3328, 0.5365], ["Ga", 0.6673, 0.6666, 0.5372], ["Ga", 0.8327, 0.9987, 0.536], ["Ga", 0.6654, 0.1668, 0.5353], ["Ga", 0.8331, 0.501, 0.5371], ["Ga", 0.9991, 0.8315, 0.5376], ["Ga", 0.999, 0.3339, 0.5351], ["N", 0.0, 0.5, 0.5228], ["N", 0.1667, 0.8333, 0.5228], ["N", 0.0, 0.0, 0.5228], ["N", 0.1667, 0.3333, 0.5228], ["N", 0.3333, 0.6667, 0.5228], ["N", 0.3333, 0.1667, 0.5228], ["N", 0.5, 0.5, 0.5228], ["N", 0.6667, 0.8333, 0.5228], ["N", 0.5, 0.0, 0.5228], ["N", 0.6667, 0.3333, 0.5228], ["N", 0.8333, 0.6667, 0.5228], ["N", 0.8333, 0.1667, 0.5228], ["Ga", 0.0, 0.5, 0.4815], ["Ga", 0.1667, 0.8333, 0.4815], ["Ga", 0.0, 0.0, 0.4815], ["Ga", 0.1667, 0.3333, 0.4815], ["Ga", 0.3333, 0.6667, 0.4815], ["Ga", 0.3333, 0.1667, 0.4815], ["Ga", 0.5, 0.5, 0.4815], ["Ga", 0.6667, 0.8333, 0.4815], ["Ga", 0.5, 0.0, 0.4815], ["Ga", 0.6667, 0.3333, 0.4815], ["Ga", 0.8333, 0.6667, 0.4815], ["Ga", 0.8333, 0.1667, 0.4815], ["N", 0.1667, 0.6667, 0.468], ["N", 0.3333, 1.0, 0.468], ["N", 0.1667, 0.1667, 0.468], ["N", 0.3333, 0.5, 0.468], ["N", 0.5, 0.8333, 0.468], ["N", 0.5, 0.3333, 0.468], ["N", 0.6667, 0.6667, 0.468], ["N", 0.8333, 1.0, 0.468], ["N", 0.6667, 0.1667, 0.468], ["N", 0.8333, 0.5, 0.468], ["N", 0.0, 0.8333, 0.468], ["N", 1.0, 0.3333, 0.468], ["Ga", 0.1667, 0.6667, 0.4268], ["Ga", 0.3333, 1.0, 0.4268], ["Ga", 0.1667, 0.1667, 0.4268], ["Ga", 0.3333, 0.5, 0.4268], ["Ga", 0.5, 0.8333, 0.4268], ["Ga", 0.5, 0.3333, 0.4268], ["Ga", 0.6667, 0.6667, 0.4268], ["Ga", 0.8333, 1.0, 0.4268], ["Ga", 0.6667, 0.1667, 0.4268], ["Ga", 0.8333, 0.5, 0.4268], ["Ga", 0.0, 0.8333, 0.4268], ["Ga", 1.0, 0.3333, 0.4268], ["N", 0.0, 0.5, 0.4134], ["N", 0.1667, 0.8333, 0.4134], ["N", 0.0, 0.0, 0.4134], ["N", 0.1667, 0.3333, 0.4134], ["N", 0.3333, 0.6667, 0.4134], ["N", 0.3333, 0.1667, 0.4134], ["N", 0.5, 0.5, 0.4134], ["N", 0.6667, 0.8333, 0.4134], ["N", 0.5, 0.0, 0.4134], ["N", 0.6667, 0.3333, 0.4134], ["N", 0.8333, 0.6667, 0.4134], ["N", 0.8333, 0.1667, 0.4134], ["Ga", 0.0, 0.5, 0.3721], ["Ga", 0.1667, 0.8333, 0.3721], ["Ga", 0.0, 0.0, 0.3721], ["Ga", 0.1667, 0.3333, 0.3721], ["Ga", 0.3333, 0.6667, 0.3721], ["Ga", 0.3333, 0.1667, 0.3721], ["Ga", 0.5, 0.5, 0.3721], ["Ga", 0.6667, 0.8333, 0.3721], ["Ga", 0.5, 0.0, 0.3721], ["Ga", 0.6667, 0.3333, 0.3721], ["Ga", 0.8333, 0.6667, 0.3721], ["Ga", 0.8333, 0.1667, 0.3721], ["N", 0.1667, 0.6667, 0.3587], ["N", 0.3333, 1.0, 0.3587], ["N", 0.1667, 0.1667, 0.3587], ["N", 0.3333, 0.5, 0.3587], ["N", 0.5, 0.8333, 0.3587], ["N", 0.5, 0.3333, 0.3587], ["N", 0.6667, 0.6667, 0.3587], ["N", 0.8333, 1.0, 0.3587], ["N", 0.6667, 0.1667, 0.3587], ["N", 0.8333, 0.5, 0.3587], ["N", 0.0, 0.8333, 0.3587], ["N", 1.0, 0.3333, 0.3587], ["H", 0.3333, 1.0, 0.3372], ["H", 0.1667, 0.1667, 0.3372], ["H", 0.3333, 0.5, 0.3372], ["H", 0.5, 0.8333, 0.3372], ["H", 0.6667, 0.6667, 0.3372], ["H", 0.6667, 0.1667, 0.3372], ["H", 0.8333, 0.5, 0.3372], ["H", 0.0, 0.8333, 0.3372], ["H", 1.0, 0.3333, 0.3372], ["Ga", 0.0029, 0.4944, 0.0033], ["Ga", 0.1708, 0.8388, 0.9978], ["Ga", 0.0012, 0.0061, 0.0022], ["Ga", 0.171, 0.3337, 0.0007], ["Ga", 0.3325, 0.6583, 0.9987], ["Ga", 0.331, 0.1661, 0.9925], ["Ga", 0.505, 0.5005, 0.9998], ["Ga", 0.67, 0.8315, 0.0027], ["Ga", 0.4926, 0.9823, 0.9966], ["Ga", 0.6652, 0.3347, 0.9997], ["Ga", 0.8399, 0.6749, 0.0028], ["Ga", 0.8321, 0.1629, 0.0032], ["N", 0.1693, 0.6678, 0.0124], ["N", 0.339, 0.0056, 0.0114], ["N", 0.1738, 0.1687, 0.0129], ["N", 0.3363, 0.4979, 0.0144], ["N", 0.4989, 0.8245, 0.0138], ["N", 0.497, 0.3276, 0.0119], ["N", 0.6698, 0.6652, 0.0148], ["N", 0.8343, 0.001, 0.0162], ["N", 0.6615, 0.1621, 0.0113], ["N", 0.8349, 0.4995, 0.0145], ["N", 0.0065, 0.8409, 0.0146], ["N", 0.0018, 0.3281, 0.0148], ["Ga", 0.1685, 0.6687, 0.0541], ["Ga", 0.3347, 0.0026, 0.0528], ["Ga", 0.1695, 0.1674, 0.0541], ["Ga", 0.3341, 0.5004, 0.0548], ["Ga", 0.4992, 0.8324, 0.0545], ["Ga", 0.4979, 0.3311, 0.0534], ["Ga", 0.6664, 0.6659, 0.0553], ["Ga", 0.8337, 0.9999, 0.0562], ["Ga", 0.664, 0.1653, 0.0538], ["Ga", 0.833, 0.4998, 0.0553], ["Ga", 0.0019, 0.8348, 0.0551], ["Ga", 0.0009, 0.3325, 0.0556], ["N", 0.0, 0.5, 0.0682], ["N", 0.1667, 0.8333, 0.0682], ["N", 0.0, 0.0, 0.0682], ["N", 0.1667, 0.3333, 0.0682], ["N", 0.3333, 0.6667, 0.0682], ["N", 0.3333, 0.1667, 0.0682], ["N", 0.5, 0.5, 0.0682], ["N", 0.6667, 0.8333, 0.0682], ["N", 0.5, 0.0, 0.0682], ["N", 0.6667, 0.3333, 0.0682], ["N", 0.8333, 0.6667, 0.0682], ["N", 0.8333, 0.1667, 0.0682], ["Ga", 0.0, 0.5, 0.1094], ["Ga", 0.1667, 0.8333, 0.1094], ["Ga", 0.0, 0.0, 0.1094], ["Ga", 0.1667, 0.3333, 0.1094], ["Ga", 0.3333, 0.6667, 0.1094], ["Ga", 0.3333, 0.1667, 0.1094], ["Ga", 0.5, 0.5, 0.1094], ["Ga", 0.6667, 0.8333, 0.1094], ["Ga", 0.5, 0.0, 0.1094], ["Ga", 0.6667, 0.3333, 0.1094], ["Ga", 0.8333, 0.6667, 0.1094], ["Ga", 0.8333, 0.1667, 0.1094], ["N", 0.1667, 0.6667, 0.1229], ["N", 0.3333, 1.0, 0.1229], ["N", 0.1667, 0.1667, 0.1229], ["N", 0.3333, 0.5, 0.1229], ["N", 0.5, 0.8333, 0.1229], ["N", 0.5, 0.3333, 0.1229], ["N", 0.6667, 0.6667, 0.1229], ["N", 0.8333, 1.0, 0.1229], ["N", 0.6667, 0.1667, 0.1229], ["N", 0.8333, 0.5, 0.1229], ["N", 0.0, 0.8333, 0.1229], ["N", 1.0, 0.3333, 0.1229], ["Ga", 0.1667, 0.6667, 0.1641], ["Ga", 0.3333, 1.0, 0.1641], ["Ga", 0.1667, 0.1667, 0.1641], ["Ga", 0.3333, 0.5, 0.1641], ["Ga", 0.5, 0.8333, 0.1641], ["Ga", 0.5, 0.3333, 0.1641], ["Ga", 0.6667, 0.6667, 0.1641], ["Ga", 0.8333, 1.0, 0.1641], ["Ga", 0.6667, 0.1667, 0.1641], ["Ga", 0.8333, 0.5, 0.1641], ["Ga", 0.0, 0.8333, 0.1641], ["Ga", 1.0, 0.3333, 0.1641], ["N", 0.0, 0.5, 0.1776], ["N", 0.1667, 0.8333, 0.1776], ["N", 0.0, 0.0, 0.1776], ["N", 0.1667, 0.3333, 0.1776], ["N", 0.3333, 0.6667, 0.1776], ["N", 0.3333, 0.1667, 0.1776], ["N", 0.5, 0.5, 0.1776], ["N", 0.6667, 0.8333, 0.1776], ["N", 0.5, 0.0, 0.1776], ["N", 0.6667, 0.3333, 0.1776], ["N", 0.8333, 0.6667, 0.1776], ["N", 0.8333, 0.1667, 0.1776], ["Ga", 0.0, 0.5, 0.2188], ["Ga", 0.1667, 0.8333, 0.2188], ["Ga", 0.0, 0.0, 0.2188], ["Ga", 0.1667, 0.3333, 0.2188], ["Ga", 0.3333, 0.6667, 0.2188], ["Ga", 0.3333, 0.1667, 0.2188], ["Ga", 0.5, 0.5, 0.2188], ["Ga", 0.6667, 0.8333, 0.2188], ["Ga", 0.5, 0.0, 0.2188], ["Ga", 0.6667, 0.3333, 0.2188], ["Ga", 0.8333, 0.6667, 0.2188], ["Ga", 0.8333, 0.1667, 0.2188], ["N", 0.1667, 0.6667, 0.2323], ["N", 0.3333, 1.0, 0.2323], ["N", 0.1667, 0.1667, 0.2323], ["N", 0.3333, 0.5, 0.2323], ["N", 0.5, 0.8333, 0.2323], ["N", 0.5, 0.3333, 0.2323], ["N", 0.6667, 0.6667, 0.2323], ["N", 0.8333, 1.0, 0.2323], ["N", 0.6667, 0.1667, 0.2323], ["N", 0.8333, 0.5, 0.2323], ["N", 0.0, 0.8333, 0.2323], ["N", 1.0, 0.3333, 0.2323], ["H", 0.3333, 1.0, 0.2538], ["H", 0.1667, 0.1667, 0.2538], ["H", 0.3333, 0.5, 0.2538], ["H", 0.5, 0.8333, 0.2538], ["H", 0.6667, 0.6667, 0.2538], ["H", 0.6667, 0.1667, 0.2538], ["H", 0.8333, 0.5, 0.2538], ["H", 0.0, 0.8333, 0.2538], ["H", 1.0, 0.3333, 0.2538], ["Si", 0.7355, 0.0769, 0.8935], ["O", 0.9703, 0.8843, 0.9147], ["O", 0.5153, 0.9568, 0.7976], ["Al", 0.2086, 0.0686, 0.8592], ["Al", 0.7246, 0.3483, 0.8272], ["N", 0.1329, 0.2975, 0.6551], ["Al", 0.0445, 0.8884, 0.7026], ["Al", 0.0397, 0.5456, 0.8221], ["N", 0.4914, 0.7451, 0.8308], ["Al", 0.9366, 0.0493, 0.7407], ["O", 0.5017, 0.3899, 0.7361], ["Si", 0.3541, 0.471, 0.9474], ["N", 0.9361, 0.373, 0.7524], ["N", 0.1475, 0.7957, 0.7062], ["Al", 0.0829, 0.8131, 0.7908], ["Si", 0.6823, 0.1758, 0.6414], ["N", 0.9029, 0.4979, 0.6734], ["O", 0.6783, 0.7717, 0.8718], ["Al", 0.1062, 0.1268, 0.7972], ["N", 0.9924, 0.0265, 0.9617], ["N", 0.9805, 0.9929, 0.6316], ["N", 0.2922, 0.7746, 0.9183], ["N", 0.5849, 0.961, 0.8751], ["Al", 0.9566, 0.0348, 0.8928], ["N", 0.0019, 0.925, 0.8014], ["Si", 0.7732, 0.236, 0.7437], ["N", 0.1727, 0.879, 0.9594], ["N", 0.0237, 0.1987, 0.824], ["Al", 0.796, 0.279, 0.9446], ["Al", 0.939, 0.3371, 0.8856], ["Si", 0.3375, 0.3765, 0.8816], ["O", 0.3407, 0.4423, 0.914], ["O", 0.0702, 0.5161, 0.627], ["N", 0.2438, 0.4223, 0.8611], ["Al", 0.6345, 0.4586, 0.8816], ["Al", 0.0078, 0.8624, 0.9489], ["O", 0.2404, 0.1495, 0.8264], ["Si", 0.3725, 0.9685, 0.6516], ["Si", 0.8256, 0.0012, 0.9499], ["N", 0.3731, 0.8275, 0.6668], ["N", 0.6557, 0.4776, 0.6833], ["Si", 0.4962, 0.8057, 0.7984], ["Si", 0.0993, 0.2002, 0.6867], ["Si", 0.118, 0.3638, 0.8366], ["Al", 0.9162, 0.7479, 0.8903], ["Al", 0.2992, 0.3023, 0.7412], ["N", 0.1769, 0.3406, 0.9597], ["N", 0.8802, 0.6827, 0.9632], ["N", 0.451, 0.6922, 0.7729], ["N", 0.2717, 0.4545, 0.7512], ["N", 0.2924, 0.2026, 0.887], ["N", 0.8656, 0.7931, 0.6852], ["Si", 0.2333, 0.0408, 0.7506], ["Si", 0.2574, 0.7366, 0.6937], ["O", 0.0118, 0.1663, 0.7695], ["N", 0.8118, 0.1265, 0.7268], ["N", 0.7841, 0.9703, 0.915], ["Al", 0.8413, 0.6251, 0.6729], ["Si", 0.6274, 0.8577, 0.8523], ["Si", 0.9231, 0.9327, 0.8305], ["Al", 0.7387, 0.3573, 0.6881], ["Si", 0.1504, 0.0288, 0.6436], ["Al", 0.6725, 0.7596, 0.908], ["O", 0.9232, 0.1117, 0.6791], ["O", 0.4926, 0.463, 0.8688], ["Al", 0.0736, 0.3256, 0.7483], ["N", 0.4169, 0.1168, 0.6672], ["Al", 0.5526, 0.8725, 0.6553], ["O", 0.2792, 0.951, 0.8609], ["N", 0.7093, 0.3847, 0.9585], ["N", 0.3709, 0.3329, 0.6873], ["Si", 0.1386, 0.178, 0.945], ["Si", 0.3372, 0.1588, 0.6908], ["Al", 0.6244, 0.4689, 0.6442], ["Si", 0.3148, 0.9163, 0.9396], ["N", 0.6296, 0.1786, 0.7644], ["N", 0.3106, 0.6022, 0.9581], ["N", 0.8256, 0.1804, 0.6263], ["N", 0.9707, 0.4572, 0.9623], ["N", 0.1129, 0.2291, 0.7207], ["N", 0.5316, 0.0144, 0.631], ["Si", 0.5174, 0.4687, 0.7047], ["N", 0.7751, 0.9493, 0.83], ["Al", 0.9592, 0.1563, 0.6427], ["Al", 0.8124, 0.8268, 0.6491], ["N", 0.742, 0.1849, 0.8217], ["Si", 0.3916, 0.6272, 0.7389], ["Si", 0.1677, 0.7818, 0.8544], ["N", 0.8817, 0.1476, 0.8714], ["Al", 0.3235, 0.6054, 0.8458], ["O", 0.9997, 0.4123, 0.85], ["N", 0.0772, 0.4829, 0.9076], ["O", 0.1786, 0.5762, 0.6791], ["Si", 0.3787, 0.1863, 0.9158], ["Si", 0.7643, 0.0802, 0.6935], ["Al", 0.1235, 0.4705, 0.9435], ["N", 0.4421, 0.9033, 0.9599], ["O", 0.6601, 0.8276, 0.6311], ["N", 0.0368, 0.6632, 0.7621], ["N", 0.9985, 0.9432, 0.8627], ["N", 0.2963, 0.1818, 0.9492], ["N", 0.3576, 0.13, 0.725], ["N", 0.2371, 0.905, 0.7649], ["O", 0.7038, 0.3172, 0.7232], ["N", 0.778, 0.2341, 0.9088], ["O", 0.5364, 0.3355, 0.913], ["Al", 0.402, 0.921, 0.885], ["Si", 0.8699, 0.531, 0.9597], ["O", 0.7127, 0.8606, 0.9655], ["N", 0.8705, 0.4735, 0.8034], ["Si", 0.9358, 0.4992, 0.7716], ["N", 0.2721, 0.7139, 0.8667], ["O", 0.8018, 0.8798, 0.7368], ["O", 0.8183, 0.1433, 0.9626], ["N", 0.0522, 0.7079, 0.8827], ["Al", 0.3907, 0.2596, 0.8057], ["N", 0.5193, 0.6231, 0.7142], ["Si", 0.8503, 0.1315, 0.8343], ["Si", 0.601, 0.1313, 0.7993], ["O", 0.7368, 0.4234, 0.8601], ["O", 0.6604, 0.3151, 0.6299], ["N", 0.6715, 0.9087, 0.6841], ["O", 0.4023, 0.421, 0.8035], ["N", 0.4714, 0.4673, 0.6307], ["N", 0.2657, 0.1795, 0.772], ["O", 0.5186, 0.7316, 0.9228], ["N", 0.3032, 0.7132, 0.7272], ["Al", 0.5362, 0.2428, 0.7417], ["N", 0.1937, 0.5095, 0.8137], ["O", 0.0727, 0.9778, 0.7354], ["O", 0.2663, 0.181, 0.628], ["N", 0.5407, 0.2366, 0.812], ["N", 0.1076, 0.7344, 0.8225], ["N", 0.5055, 0.4993, 0.9607], ["Al", 0.7006, 0.7929, 0.7087], ["Al", 0.6241, 0.4774, 0.9372], ["Si", 0.1594, 0.6494, 0.896], ["Si", 0.0442, 0.5104, 0.66], ["Si", 0.1833, 0.7663, 0.7417], ["O", 0.0678, 0.1739, 0.9154], ["N", 0.7148, 0.1871, 0.676], ["N", 0.3914, 0.0404, 0.9143], ["N", 0.7311, 0.6148, 0.9076], ["Al", 0.3316, 0.5111, 0.7889], ["N", 0.2055, 0.9125, 0.6336], ["Al", 0.3185, 0.3456, 0.6501], ["N", 0.7892, 0.6467, 0.6347], ["N", 0.1506, 0.066, 0.6798], ["Si", 0.4107, 0.7582, 0.9398]]}, "definitions": "The barrier for holes is the channel's valence edge less the insulator's, and that for electrons is the insulator's conduction edge less the channel's. By our own rule, the glass's valence edge passes over one filled level for every 20 anions, which in oxides usually puts it 0.2 to 0.7 eV under the highest, and with nitrogen can put it further. Its conduction edge passes over up to as many empty levels that are spread over fewer than ten atoms.", "run_times": ["r²SCAN and HSE06 on the channel's crystal (4 atoms): 11 s on 16 vCPUs (Intel Xeon).", "melt, quench and vibrations of the glass with PET-MAD, 6 runs (133 atoms): 2,702 to 4,675 s each on 4 vCPUs (AMD EPYC).", "r²SCAN relaxation of the glass in the DFT code, 6 runs (133 atoms): 99 to 335 s each on 16 vCPUs (AMD EPYC, Intel Xeon).", "levels of the glass in the DFT code, once with HSE06 and twice with dielectric-dependent PBE0, 6 runs (133 atoms): 157 to 650 s each on 16 vCPUs (AMD EPYC, Intel Xeon).", "melt and quench of the insulator on the channel with PET-MAD, 10 runs (317 atoms): 841 to 2,036 s each on 16 vCPUs (AMD EPYC).", "r²SCAN relaxation of the stack in the DFT code, 10 runs (407 atoms): 365 to 685 s each on 16 vCPUs (AMD EPYC, Intel Xeon)."]}